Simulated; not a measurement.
{"formula": "Ag0.25Hf0.75", "space_group": "P6_3/mmc", "property": "random alloy", "of": {"alloy": "Ag1-xHfx", "x": 0.75}, "method": {"name": "r²SCAN on a special quasirandom cell of 60 atoms, at 0 K and without the entropy of mixing", "program": "The DFT code, and icet 4.0 for the arrangement", "known_error": "In our tests on eight alloys of two metals, the mixing energy missed the measured or fitted one by 17 meV per atom on average, and by 48 in Cu–Au."}, "notes": ["Neither end member was found to have moments, and the cell was calculated without spin.", "The distances are means over each shared site's 12 nearest atoms.", "The formation energy is relative to hcp Hf and fcc Ag."], "values": {"mixing_energy_meV_per_atom": 81.4, "interaction_parameter_eV_per_shared_site": 0.434, "formation_energy_eV_per_atom": 0.081, "density_g_per_cm3": 12.78, "volume_Å3_per_atom": 20.9, "volume_above_vegards_law_percent": -0.5, "mean_nearest_neighbour_distances_Å": {"Ag–Ag": 3.06, "Ag–Hf": 3.07, "Hf–Hf": 3.11}}, "structure": {"cell": {"a": 3.109, "c": 4.993}, "sites": [[{"Ag": 0.25, "Hf": 0.75}, "2c", "1/3", "2/3", 0.25]], "relaxed_in": "r²SCAN", "starting_structure": "one between the relaxed Ag and Hf, both begun in the structure of Ag, which is a measured one from the Crystallography Open Database"}, "ground_state": {"method": "r²SCAN", "program": "dft", "energy_above_hull_meV_per_atom": 161}, "notes_on_the_results": {"notes": ["Among measured and predicted phases the hull is of Hf2Ag (I4/mmm) and Hf in its lowest form, and lies 80 meV per atom below the end members in this structure, from which the mixing energy is taken.", "The mixing energy takes the end members on the cell's own k-points, and would be 81.3 meV per atom with them on their usual meshes. In our tests on small cells of metals, the k-points left errors of up to 4 meV per atom in the mixing energy.", "The structure is the supercell's average, in Ag's symmetry, and the atoms lie up to 0.26 Å from its sites. A learned potential took the relaxation's first steps, and DFT finished it.", "Another structure of this formula, one from the Materials Project in space group Pm-3m, lies 60 meV per atom above the crystal."]}, "run_times": {"this_property": ["r²SCAN single point, 3 runs (2 atoms): from 5 s (320 k-points, spin-polarised) to 5 s (2,025 k-points, light settings) on 4 vCPUs (AMD EPYC), summing to 15 s.", "r²SCAN relaxation, 2 runs (2 atoms): 9 s (3,179 k-points, 5 steps) and 18 s (7,406 k-points, 7 steps) on 4 vCPUs (Intel Xeon).", "r²SCAN single point with band energies (2 atoms, 1,568 k-points, bands at 468 k-points): 5 s on 4 vCPUs (AMD EPYC).", "The learned potential PET-MAD, first guess at the structure, which DFT may not use (2 atoms): 11 s on 4 vCPUs (AMD EPYC).", "r²SCAN single point, 6 runs (2 atoms): from 5 s (245 k-points, spin-polarised) to 51 s (3,000 k-points) on 4 vCPUs (AMD EPYC), summing to 1.7 min.", "r²SCAN single point (60 atoms, 100 k-points): 9.8 min on 16 vCPUs (AMD EPYC).", "r²SCAN relaxation, 4 runs (2 atoms): from 5 s (847 k-points, 2 steps) to 14 s (5,733 k-points, 4 steps) on 4 vCPUs (AMD EPYC), summing to 37 s.", "r²SCAN relaxation (60 atoms, 48 k-points, 6 steps): 10 min on 16 vCPUs (AMD EPYC).", "r²SCAN single point with band energies (2 atoms, 1,152 k-points, bands at 356 k-points): 7 s on 4 vCPUs (AMD EPYC).", "The learned potential PET-MAD, relaxations of the shaken end members, with the choice of their supercell (60 atoms): 28 s on 4 vCPUs (AMD EPYC).", "icet and the learned potential PET-MAD, search for a special quasirandom structure, and its relaxation to start DFT from (60 atoms): 38 s on 4 vCPUs (AMD EPYC).", "Together these used 5.7 vCPU-hours.", "Its runs, timed or not, include those on its pure end members."]}}